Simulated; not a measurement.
{"subject": "A step of wet etching: the Si–C bond of Si(OH)₃–CH₃, attacked in water by F⁻, with no further water molecules", "context": "The cluster is a free molecule that stands for one site of a low-k organosilicate, with no lattice to hold it. The etchant is met in ammonium fluoride and buffered HF. Clusters and etchants are crossed systematically, so this needn't be a workable etch, and one step's rate isn't a film's etch rate.", "cluster_smiles": "O[Si:1](O)(O)[CH3:2]", "etchant_smiles": "[F-:3]", "numbered_atoms": "1 is the centre, 2 leaves it, and 3 or an atom like it attacks. Protons on N, O, S and halogens are free to move, so the names are of the starting forms.", "total_charge": -1, "method": {"search": "A learned potential (OrbMol-v2), with a correction for the solvent that we fitted to DFT, searched at random for the complexes, intermediates and saddles, with protons passing directly or by way of the other molecules. It kept only paths on which the named etchant breaks the named bond, though a water may bind the centre too, and which leave the cluster's other bonds whole. So an attack by another of the molecules, on another bond or on a capping group may be faster. Most of that search ran on a quicker network that we taught to copy the potential, which then refined the lowest. All structures are closed shells, so no path by way of radicals, or of the solid's own electrons and holes, was searched.", "structures_and_vibrations": "B3LYP-D4 in PySCF, in a C-PCM continuum of water with SMD's radii (but at least 2 Å for metals), then converged the lowest candidates, followed each saddle downhill to both its ends by relaxations in short steps, and gave the vibrations, by differences of its forces. Its basis is def2-SVP on H to F, and def2-TZVP on heavier atoms without the main groups' f functions, with diffuse functions on N, chalcogens and halogens. Every structure, vibration and energy here is from DFT or beyond. ", "energies": "Final energies are single points by PySCF, in the def2-TZVPD basis with density fitting, in SMD's continuum of water at 25 °C, with SMD18's radii for Br and I and at least 2 Å for each metal. Elements past Kr have def2's scalar-relativistic core potentials, and there is no other relativity, no spin–orbit coupling and no counterpoise correction. The second continuum is C-PCM, with 1.2 times the van der Waals radii (1.32 Å for H, and at least 2.4 Å for metals) and no surface tensions. The values in a vacuum are on the same structures. There most ions with two or more negative charges don't bind their last electrons, which only the basis holds in. CCSD(T) is a composite estimate of its basis limit in a vacuum, with ωB97M-V's solvation energy added: Hartree–Fock in quadruple zeta, MP2's correlation extrapolated from triple and quadruple zeta (both by PySCF), and Psi4's DLPNO-CCSD(T) less its local MP2 in triple zeta, with its normal cut-offs, but for a tight one on pairs and looser ones on triples. The bases are jun-cc-pV(n+d)Z for H, B to F and Al to Cl, cc-pwCVnZ for the d block, and aug-cc-pwCVnZ less its highest diffuse shell for the heavier p block, with core potentials from Cu on. The d block's outer cores and the heavier p block's d shells are correlated, and other cores are frozen. On 14 small reactions of ours, the local approximation was 0.014 eV (0.6% of their mean size) from canonical CCSD(T) on average, and at most 0.04 eV (3%), and bound every complex a little too weakly.", "charges_and_bond_orders": "Charges, Wiberg's bond orders (both in intrinsic atomic orbitals) and frontier levels are ωB97M-V's in SMD. Atoms are numbered by their lines in that point's own structure, and angles are in degrees.", "free_energies": "A free energy adds to each method's energy the zero-point and thermal terms of a rigid rotor and harmonic oscillator, with Grimme's free-rotor entropy for soft modes, at 1 mol/L. Each state is the lowest arrangement that was found for it, with no symmetry number or entropy of conformers, so values are for one bond. Changes of conformer and of hydrogen bonds, the moves of protons away from an intermediate's centre or within the reactants' and products' complexes, and a metal's uptake of water are all taken to be fast.", "barriers_and_rates": "The barrier is the largest rise in free energy along the path, from the separate reactants, their complex, or any intermediate that is reached before that rise's top. B3LYP-D4, with estimated thermal terms, judges which minima off the path are so reached. But where such a minimum seemed deep enough to raise the barrier, and its way in lay within about 30 kJ/mol of that top, ωB97M-V at 25 °C settles it for all methods. Every method's barrier is along the path that is lowest by ωB97M-V, which needn't be its own lowest. Rates are Eyring's, with no tunnelling or recrossing. The continuum is that of pure water at 25 °C at every temperature, which is a rough stand-in for a hot or concentrated bath, and its own entropy is counted in the energy. Bringing molecules together costs a gas's entropy here, so a barrier from the separate reactants probably grows too fast with temperature, by roughly 15 kJ/mol in 100 K, and these rates give no reliable activation energy."}, "known_errors": "These calculations missed their check against measurements, in every method. On 31 measured rates of molecules in water, ωB97M-V's barriers are 13 kJ/mol (17%) off on average, which is over a hundredfold in rate. It orders 49 of 53 clearly different pairs of molecules' rates rightly, but its differences are about as far off as the measured ones are large. Against 19 etch rates of Si, Ge and their compounds, each taken as one site's barrier, it's 27 kJ/mol (30%) off, and orders only 16 of 21 clear pairs rightly, so it doesn't predict selectivities. Its 22 activation energies are 30 kJ/mol (51%) too low on average. No molecule tested an oxidation, fluoride's attack on Si, or any bond of Si or Ge but Si–O, and nothing tested HfO₂, ZrO₂, a low-k film or any III–V compound but AlN. The continuum alone hydrates a small ion too weakly, so with few waters the separate reactants lie too high, by tens of kJ/mol where there are none, and the levels above them are too low. The barrier can still be much higher, with so little water to carry a proton or hydrate the group that leaves. In our own tests, three new searches in place of the one, with an earlier and less thorough way of following them up, moved 102 barriers by 4 kJ/mol (6%) on average, 13 of them by over 10, and by at most 26. Converging and vibrating the structures again in a triple-zeta basis on every atom moved 21 smaller cases' barriers by 1.2 kJ/mol (1.4%) on average, and by at most 4. The forces leave out the grid's response. Adding it, on a finer grid, moved 34 structures' free energies by 0.3 kJ/mol on average (0.4% of a typical barrier), and by at most 3.", "separate_reactants": {"about": "The zero of every level is the cluster alone at 1 mol/L, and the etchant together with its waters at 1 mol/L, each in the continuum.", "cluster": {"centre": "Si2", "centre's_charge": 1.86, "centre's_neighbours": [{"atoms": "Si2–C1", "group": "CH₃, which leaves", "length_ang": 1.842, "bond_order": 0.79, "charge": -0.95}, {"atoms": "Si2–O3", "group": "OH", "length_ang": 1.65, "bond_order": 0.74, "charge": -0.92, "hydrogen_bonds_accepted": 0, "angle_from_the_leaving_atom": 114}, {"atoms": "Si2–O4", "group": "OH", "length_ang": 1.65, "bond_order": 0.74, "charge": -0.92, "hydrogen_bonds_accepted": 0, "angle_from_the_leaving_atom": 114}, {"atoms": "Si2–O5", "group": "OH", "length_ang": 1.651, "bond_order": 0.75, "charge": -0.92, "hydrogen_bonds_accepted": 0, "angle_from_the_leaving_atom": 106}], "highest_filled_eV": -11.13, "lowest_empty_eV": 0.699}, "etchant_with_its_waters": {"molecules": "F⁻", "highest_filled_eV": -10.196}}, "mechanism": "associative: the centre takes a new group, and the bond breaks afterwards", "lowest_path_found": [{"point": "the reactants' complex", "molecules": "SiCH₆O₃ + F⁻", "free_energy_at_25_C_kJ_per_mol": {"ωB97M-V": -32.8, "PBE0-D3(BJ)": -37.8, "r²SCAN-D4": -43.2, "LC-ωPBE-D3(BJ)": -31.1, "CCSD(T)": -34.9, "ωB97M-V in C-PCM": -32.1}, "energy_without_thermal_terms_by_ωB97M-V_kJ_per_mol": -54.0, "centre": "Si2", "centre's_charge": 1.84, "centre's_neighbours": [{"atoms": "Si2–C5", "group": "CH₃, which leaves", "length_ang": 1.85, "bond_order": 0.77, "charge": -0.96}, {"atoms": "Si2–O1", "group": "OH", "length_ang": 1.665, "bond_order": 0.72, "charge": -0.93, "hydrogen_bonds_accepted": 0, "angle_from_the_leaving_atom": 105}, {"atoms": "Si2–O3", "group": "OH", "length_ang": 1.617, "bond_order": 0.84, "charge": -1.0, "hydrogen_bonds_accepted": 0, "angle_from_the_leaving_atom": 115}, {"atoms": "Si2–O4", "group": "OH", "length_ang": 1.663, "bond_order": 0.71, "charge": -0.93, "hydrogen_bonds_accepted": 0, "angle_from_the_leaving_atom": 112}]}, {"point": "saddle 1", "what": "Between the two ends of its descents, Si2–F6 forms.", "unstable_mode_per_cm": "181i", "that_mode_mostly_changes": ["Si2–F6"], "free_energy_at_25_C_kJ_per_mol": {"ωB97M-V": -7.3, "PBE0-D3(BJ)": -2.5, "r²SCAN-D4": -11.9, "LC-ωPBE-D3(BJ)": 1.5, "CCSD(T)": -7.5, "ωB97M-V in C-PCM": -4.1}, "energy_without_thermal_terms_by_ωB97M-V_kJ_per_mol": -39.9, "centre": "Si2", "centre's_charge": 1.83, "centre's_neighbours": [{"atoms": "Si2–C5", "group": "CH₃, which leaves", "length_ang": 1.86, "bond_order": 0.77, "charge": -0.94}, {"atoms": "Si2–O1", "group": "OH", "length_ang": 1.691, "bond_order": 0.67, "charge": -0.95, "hydrogen_bonds_accepted": 0, "angle_from_the_leaving_atom": 101}, {"atoms": "Si2–O3", "group": "OH", "length_ang": 1.671, "bond_order": 0.71, "charge": -0.94, "hydrogen_bonds_accepted": 0, "angle_from_the_leaving_atom": 118}, {"atoms": "Si2–O4", "group": "OH", "length_ang": 1.671, "bond_order": 0.71, "charge": -0.94, "hydrogen_bonds_accepted": 0, "angle_from_the_leaving_atom": 118}, {"atoms": "Si2–F6", "group": "F", "length_ang": 2.29, "bond_order": 0.18, "charge": -0.81, "hydrogen_bonds_accepted": 0, "angle_from_the_leaving_atom": 84}]}, {"point": "intermediate 1", "what": "an adduct", "molecules": "SiCH₆O₃F⁻", "free_energy_at_25_C_kJ_per_mol": {"ωB97M-V": -25.6, "PBE0-D3(BJ)": -20.2, "r²SCAN-D4": -30.5, "LC-ωPBE-D3(BJ)": -15.9, "CCSD(T)": -29.8, "ωB97M-V in C-PCM": -18.8}, "energy_without_thermal_terms_by_ωB97M-V_kJ_per_mol": -60.7, "centre": "Si2", "centre's_charge": 1.82, "centre's_neighbours": [{"atoms": "Si2–C5", "group": "CH₃, which leaves", "length_ang": 1.881, "bond_order": 0.74, "charge": -0.94}, {"atoms": "Si2–O1", "group": "OH", "length_ang": 1.754, "bond_order": 0.57, "charge": -0.98, "hydrogen_bonds_accepted": 0, "angle_from_the_leaving_atom": 94}, {"atoms": "Si2–O3", "group": "OH", "length_ang": 1.702, "bond_order": 0.68, "charge": -0.94, "hydrogen_bonds_accepted": 0, "angle_from_the_leaving_atom": 121}, {"atoms": "Si2–O4", "group": "OH", "length_ang": 1.701, "bond_order": 0.68, "charge": -0.94, "hydrogen_bonds_accepted": 0, "angle_from_the_leaving_atom": 121}, {"atoms": "Si2–F6", "group": "F", "length_ang": 1.829, "bond_order": 0.41, "charge": -0.7, "hydrogen_bonds_accepted": 0, "angle_from_the_leaving_atom": 89}]}, {"point": "saddle 2", "what": "Between the two ends of its descents, Si2–C5 breaks and H9 moves from O4 to C5.", "unstable_mode_per_cm": "663i", "that_mode_mostly_changes": ["C5–H9", "O4–H9"], "free_energy_at_25_C_kJ_per_mol": {"ωB97M-V": 80.0, "PBE0-D3(BJ)": 79.0, "r²SCAN-D4": 65.8, "LC-ωPBE-D3(BJ)": 97.9, "CCSD(T)": 75.0, "ωB97M-V in C-PCM": 80.8}, "energy_without_thermal_terms_by_ωB97M-V_kJ_per_mol": 61.0, "centre": "Si2", "centre's_charge": 1.94, "centre's_neighbours": [{"atoms": "Si2–C5", "group": "CH₃, which leaves", "length_ang": 2.707, "bond_order": 0.17, "charge": -1.04}, {"atoms": "Si2–O1", "group": "OH", "length_ang": 1.653, "bond_order": 0.72, "charge": -0.92, "hydrogen_bonds_accepted": 0, "angle_from_the_leaving_atom": 85}, {"atoms": "Si2–O3", "group": "OH", "length_ang": 1.653, "bond_order": 0.72, "charge": -0.92, "hydrogen_bonds_accepted": 0, "angle_from_the_leaving_atom": 85}, {"atoms": "Si2–O4", "group": "OH", "length_ang": 1.636, "bond_order": 0.77, "charge": -1.01, "hydrogen_bonds_accepted": 0, "angle_from_the_leaving_atom": 72}, {"atoms": "Si2–F6", "group": "F", "length_ang": 1.639, "bond_order": 0.57, "charge": -0.62, "hydrogen_bonds_accepted": 0, "angle_from_the_leaving_atom": 175}], "other_changing_bonds": [{"atoms": "O4–H9", "length_ang": 1.07, "bond_order": 0.58}, {"atoms": "C5–H9", "length_ang": 1.7, "bond_order": 0.23}]}, {"point": "the products' complex", "molecules": "SiH₂O₃F⁻ + CH₄", "free_energy_at_25_C_kJ_per_mol": {"ωB97M-V": -116.8, "PBE0-D3(BJ)": -110.4, "r²SCAN-D4": -126.0, "LC-ωPBE-D3(BJ)": -104.6, "CCSD(T)": -126.3, "ωB97M-V in C-PCM": -101.1}, "energy_without_thermal_terms_by_ωB97M-V_kJ_per_mol": -136.0, "centre": "Si2", "centre's_charge": 1.91, "centre's_neighbours": [{"atoms": "Si2–C5", "group": "CH₄, which leaves", "length_ang": 4.026, "bond_order": 0, "charge": -0.68}, {"atoms": "Si2–O1", "group": "OH", "length_ang": 1.661, "bond_order": 0.69, "charge": -0.94, "hydrogen_bonds_accepted": 0}, {"atoms": "Si2–O3", "group": "OH", "length_ang": 1.661, "bond_order": 0.69, "charge": -0.94, "hydrogen_bonds_accepted": 0}, {"atoms": "Si2–O4", "group": "O", "length_ang": 1.557, "bond_order": 1.13, "charge": -1.23, "hydrogen_bonds_accepted": 0}, {"atoms": "Si2–F6", "group": "F", "length_ang": 1.645, "bond_order": 0.56, "charge": -0.62, "hydrogen_bonds_accepted": 0}], "imaginary_modes_counted_as_real_per_cm": ["15i"]}], "barrier": {"at_25_C_kJ_per_mol": {"ωB97M-V": 112.8, "PBE0-D3(BJ)": 116.8, "r²SCAN-D4": 109.0, "LC-ωPBE-D3(BJ)": 129.0, "CCSD(T)": 109.9, "ωB97M-V in C-PCM": 112.9}, "range_over_the_methods_kJ_per_mol": 20.0, "that_range_as_percent_of_ωB97M-V's_barrier": 18, "by_ωB97M-V_it_runs": "from the reactants' complex to saddle 2", "its_parts_by_ωB97M-V_kJ_per_mol": {"energy_in_a_vacuum": 43.7, "the_continuum": 71.3, "zero_point_energy": -6.0, "thermal_enthalpy": -1.8, "minus_T_times_entropy": 5.6}, "the_same_rise_by_the_structures'_B3LYP-D4_kJ_per_mol": 150.8}, "rates": [{"celsius": 25, "barrier_by_ωB97M-V_kJ_per_mol": 112.8, "log10_of_the_rate_per_second_with_1_mol_per_L_of_etchant": {"ωB97M-V": -7.0, "PBE0-D3(BJ)": -7.7, "r²SCAN-D4": -6.3, "LC-ωPBE-D3(BJ)": -9.8, "CCSD(T)": -6.5, "ωB97M-V in C-PCM": -7.0}, "log10_of_the_dilute_rate_constant_from_the_separate_reactants_by_ωB97M-V_L_per_mol_s": -1.2}, {"celsius": 80, "barrier_by_ωB97M-V_kJ_per_mol": 113.6, "log10_of_the_rate_per_second_with_1_mol_per_L_of_etchant": {"ωB97M-V": -3.9, "PBE0-D3(BJ)": -4.5, "r²SCAN-D4": -3.4, "LC-ωPBE-D3(BJ)": -6.3, "CCSD(T)": -3.5, "ωB97M-V in C-PCM": -4.0}}], "net_reaction": {"about": "That bond's reaction with the neutral reagent, between separate molecules in the continuum with no explicit water, each at 1 mol/L but for water, which is pure. Against eight measured equilibria, ωB97M-V's net reactions are 28 kJ/mol (109%) too favourable for the four in which HF replaces a borate's OH, and 6 (47%) off on average for the rest. Against the NBS tables (Wagman et al., J. Phys. Chem. Ref. Data 11, Suppl. 2, 1982), ωB97M-V in SMD hydrates a lone HF 14 kJ/mol (43%) too weakly, and a water 4 kJ/mol (16%) too strongly, which by itself makes the side with HF too high.", "smiles": "C[Si](O)(O)O + F >> C + O[Si](O)(O)F", "free_energy_at_25_C_kJ_per_mol": {"ωB97M-V": -133.4, "PBE0-D3(BJ)": -126.5, "r²SCAN-D4": -139.9, "LC-ωPBE-D3(BJ)": -127.5, "CCSD(T)": -135.2, "ωB97M-V in C-PCM": -139.3}, "energy_without_thermal_terms_by_ωB97M-V_kJ_per_mol": -130.0}, "starts_in_the_search": 12383, "doubts": ["Some of these results are doubtful; see the notes after them."], "series": ["Si–CH₃, with OH or F on the centre, in which what changes is the number of F groups on the centre", "Si–CH₃, with OH or OSiH₃ on the centre, in which what changes is the number of OSiH₃ groups on the centre", "Si–CH₃, with OH or CH₃ on the centre, in which what changes is the number of CH₃ groups on the centre", "Si(OH)₃ bound to an organic group, in which what changes is the group that leaves", "Si(OH)₃ bound to a bridging C, in which what changes is the group that leaves", "Si(OH)₃–CH₃ with each etchant"], "structures_ang": {"the separate cluster": ["C -1.303 -0.130 0.599", "Si 0.368 -0.042 -0.171", "O 1.531 -0.867 0.659", "O 0.465 -0.794 -1.636", "O 0.737 1.563 -0.290", "H -1.301 0.343 1.595", "H -1.620 -1.178 0.714", "H -2.048 0.391 -0.025", "H 1.711 -0.606 1.575", "H -0.128 -0.497 -2.342", "H 1.587 1.818 -0.679"], "the reactants' complex": ["O 1.175 -0.443 -1.267", "Si 0.027 0.333 -0.344", "O -1.481 -0.097 -0.740", "O 0.065 1.963 -0.675", "C 0.507 -0.024 1.407", "F -2.273 -2.336 -0.377", "H 1.069 -0.413 -2.230", "H -1.820 -1.099 -0.573", "H 0.907 2.420 -0.532", "H 0.464 -1.107 1.610", "H 1.534 0.320 1.615", "H -0.174 0.484 2.107"], "saddle 1": ["O -0.732 0.685 -1.710", "Si 0.122 0.072 -0.385", "O 0.579 -1.407 -1.013", "O 1.341 1.210 -0.283", "C -1.195 0.092 0.928", "F 1.447 -0.780 1.276", "H -0.225 0.767 -2.530", "H 1.140 -1.830 -0.339", "H 1.934 0.912 0.430", "H -0.881 0.700 1.790", "H -2.138 0.506 0.537", "H -1.393 -0.926 1.298"], "intermediate 1": ["O -0.674 0.622 -1.588", "Si 0.231 -0.005 -0.223", "O 0.574 -1.449 -1.056", "O 1.364 1.260 -0.328", "C -1.226 0.103 0.963", "F 1.244 -0.670 1.147", "H -0.150 0.673 -2.400", "H 1.139 -2.032 -0.530", "H 2.068 1.156 0.329", "H -0.958 0.701 1.849", "H -2.125 0.545 0.507", "H -1.488 -0.904 1.330"], "saddle 2": ["O -1.855 0.493 -0.192", "Si -0.839 -0.776 -0.491", "O 0.106 -0.610 -1.837", "O -0.252 -1.627 0.777", "C 1.029 0.748 0.740", "F -1.946 -1.804 -1.126", "H -1.414 1.213 0.284", "H 0.896 -0.074 -1.670", "H 0.397 -0.808 1.005", "H 0.476 1.651 1.071", "H 1.748 0.528 1.558", "H 1.655 1.065 -0.119"], "the products' complex": ["O 1.264 0.710 -1.363", "Si 1.986 0.010 -0.041", "O 1.281 -1.465 0.252", "O 3.537 -0.063 -0.155", "C -2.031 0.112 0.215", "F 1.463 0.936 1.214", "H -1.655 -0.393 -0.687", "H 0.319 -1.488 0.371", "H 0.299 0.801 -1.352", "H -1.621 1.132 0.260", "H -1.714 -0.448 1.107", "H -3.129 0.156 0.179"]}, "notes_on_the_results": {"doubts": ["The structures' own method gives a barrier 38 kJ/mol higher, so ωB97M-V's own saddle may lie elsewhere."]}, "run_times": ["search by a learned potential (OrbMol-v2) plus a model of solvation, 2 runs (11 to 12 atoms): 84 to 1,036 s each on 16 vCPUs (AMD EPYC).", "convergence of saddles, with the descents to their ends, by B3LYP-D4 in C-PCM water, in PySCF, 2 runs (12 atoms): 307 to 338 s each on 4 vCPUs (Intel Xeon).", "relaxation of the lowest candidates by B3LYP-D4 in C-PCM water, in PySCF, 9 runs (1 to 12 atoms): 10 to 166 s each on 4 vCPUs (AMD EPYC, Intel Xeon).", "vibrations by B3LYP-D4 in C-PCM water, in PySCF, 9 runs (2 to 12 atoms): 7 to 235 s each on 4 vCPUs (AMD EPYC, Intel Xeon).", "search by a learned potential (OrbMol-v2) plus a model of solvation, 3 runs (2 to 8 atoms): 11 to 142 s each on 4 vCPUs (AMD EPYC).", "def2-TZVPD single points in PySCF, in four functionals in SMD water, and in ωB97M-V also in C-PCM and a vacuum, 10 runs (1 to 12 atoms): 8 to 150 s each on 4 vCPUs (AMD EPYC, Intel Xeon)."]}